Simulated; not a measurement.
{"formula": "CeFe(PO4)2", "space_group": "P-3", "property": "electric field gradients and quadrupole couplings", "method": {"name": "r²SCAN+U (U = 1 eV on Ce and 2.5 eV on Fe)", "program": "dft", "known_error": "In our tests on 74 crystals, none a known magnet or with a U, 83 quadrupole couplings lay typically 10% from the measured ones, but small ones can be far off, and in four salts with nearly degenerate d orbitals Fe's Mössbauer splittings were mostly 1.6 to 3 times too large."}, "notes": ["The gradients are for atoms at rest. Vzz is the tensor's principal value of largest size. A coupling is the size of eQVzz/h, for the isotope's tabulated quadrupole moment Q (Stone, IAEA, INDC(NDS)-0833, 2021). A site's number counts its element's sites in the structure's order.", "Spin–orbit coupling is left out, which can move the gradients at and beside Ce. In our tests it moved some heavy elements' by next to nothing, and Bi's in Bi₂Se₃ by over half.", "The gradients are those of the magnetic state, whose order, uneven filling of the orbitals or slight distortion can give a site a gradient or an asymmetry that the structure's symmetry forbids. Where it makes a site's atoms differ, the largest is given. An NQR line leaves out the hyperfine field of that order, which would split it.", "The remaining notes are on the crystal's structure and ground state.", "In our tests on oxides, the gap in r²SCAN with a U missed measured ones by 0.5 eV on average, and was about as often too wide as too narrow.", "r²SCAN+U can choose the wrong magnetic order, or give one to a crystal that really has none."], "caution": "The crystal's structure or ground state is in some doubt; see the notes after the results.", "values": {"sites": {"Ce": {"Vzz_1e21_V_per_m2": null}, "Fe": {"Vzz_1e21_V_per_m2": -2.61, "asymmetry": 0.0}, "P": {"Vzz_1e21_V_per_m2": -1.19, "asymmetry": 0.01}, "O1": {"Vzz_1e21_V_per_m2": 6.36, "asymmetry": 0.0, "Vzz_axis": "along c (towards a neighbouring P)", "isotope": "17O", "quadrupole_coupling_size_MHz": 3.94, "highest_NQR_line_MHz": 1.18}, "O2": {"Vzz_1e21_V_per_m2": 8.81, "asymmetry": 0.37, "Vzz_axis": "towards a neighbouring P", "isotope": "17O", "quadrupole_coupling_size_MHz": 5.45, "highest_NQR_line_MHz": 1.59}}}, "structure": {"cell": {"a": 4.97, "c": 6.841}, "sites": [["Ce", "1a", 0, 0, 0], ["Fe", "1b", 0, 0, 0.5], ["P", "2d", "1/3", "2/3", 0.2417], ["O", "2d", "1/3", "2/3", 0.0181], ["O", "6g", 0.0928, 0.3388, 0.3103]], "relaxed_in": "r²SCAN+U (U = 1 eV on Ce and 2.5 eV on Fe)", "starting_structure": "a calculated one from the Alexandria database"}, "ground_state": {"method": "r²SCAN+U", "program": "dft", "energy_above_hull_meV_per_atom": 42, "magnetic_order": "antiferromagnetic"}, "notes_on_the_results": {"notes": ["In 10²¹ V/m², Vzz comes out as −13.4 (asymmetry 0.00) at Ce. That isn't given as a value, since the f shell may be partly filled, and this calculation can't be relied on for which of its orbitals are filled.", "By Löwdin's projections, O1's p orbital along the axis of Vzz holds 1.58 electrons, and the two across it 1.74 each on average; O2's p orbital along the axis of Vzz holds 1.58 electrons, and the two across it 1.78 each on average. These counts move charge from anions to cations, so they compare only between sites with like neighbours, and to about 0.03 electron. In our tests an imbalance of under 0.2 electron followed the gradient poorly.", "The remaining notes are on the crystal's structure and ground state.", "The crystal's relaxation began in space group P-3m1 with 12 atoms in the primitive cell, and didn't keep that symmetry.", "The electrons with a U may settle in several states, and this is the lowest that a search found in this cell. An order of f orbitals can distort a crystal far more here than it really does."]}, "run_times": {"this_property": ["r²SCAN+U single point with electric field gradients (24 atoms, 144 k-points, spin-polarised): 67 s on 16 vCPUs (Intel Xeon).", "r²SCAN+U single point (24 atoms, 144 k-points, spin-polarised): 71 s on 16 vCPUs (Intel Xeon).", "Together these used 37 vCPU-minutes."]}}